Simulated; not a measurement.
{"defect": "a vacancy of Ti", "place": "in the electrode's outer plane at interface 1", "stack": "amorphous SiO₂ between TiN(001) electrodes with 1.7 more O per nm²", "series": ["The electrode's outermost Ti site at interface 1, in a stack of amorphous SiO₂ between TiN(001) electrodes with 1.7 more O per nm², by what takes it", "A vacancy of Ti, in a stack of amorphous SiO₂ between TiN(001) electrodes with 1.7 more O per nm², by its depth"], "model": "The clean cell has 266 atoms and an area of 116 Å², with sides of 10.8 and 10.8 Å. It repeats the electrode and the oxide with no vacuum, so it's a shorted capacitor with two interfaces, whose outer planes of metal are 20.8 Å apart. The electrode is 5 atomic planes of rock-salt TiN(001). It has r²SCAN's lattice. The oxide has 2 O atoms beyond its formula for each interface. The learned potential PET-MAD melted the oxide and cooled it over 19 ps to its bulk's density, with springs that kept the electrode whole, the silica fully bonded and the layers from mixing. r²SCAN took the lowest of 2 such stacks, tried 14 local disturbances on it (none of the last round lowered it by over 0.06 eV), and relaxed its atoms and period. It is one model, and a real interface has many structures. A barrier comes from a straight line through the oxide's inner potentials, extended towards the metal, though in a glass they can bend. ", "method": "Plane-wave PAW DFT, with waves that fade out about a cutoff of 510 eV and end at 561, a shifted 2×2×1 k-mesh and 0.2 eV of Gaussian smearing, extrapolated to none. The meta-GGA r²SCAN relaxed all the atoms. The screened hybrid HSE06, the meta-GGA LAK and the GGA PBEsol are single points on its structures. Each functional's last run had a search for lower electronic states, and a free spin unless a note says otherwise. A hybrid gives the oxide the widest gap of these, and is the least suited to the metal. The learned potential PET-MAD relaxed 25 starts at this site. r²SCAN relaxed 2 of the resulting forms. Before r²SCAN's lowest form was chosen, another learned potential relaxed 64 distortions of the best so far, which gave no new form to try. The lattice is the clean stack's. Every formation energy includes r²SCAN's step to a 4×4×1 mesh, which is −0.07 eV. The oxide's band edges are its bulk's in the same functional, lined up by the potential at its inner atoms. A glass's lie in the tails of its bands. The cell is neutral, so any charge on the defect comes from the electrodes, whose Fermi level sets it. Every value is for this cell's 8.6 × 10¹³ defects per cm², with no correction to a lone defect. Inside the oxide that density favours smaller charges, lowers a positive defect's levels and raises a negative one's. No value has vibrations or temperature.", "known_errors": "Against 10 measured barriers for electrons, in stacks with stoichiometric interfaces, HSE06 was 1.34 eV off on average (42% of their size), mostly too low. That failed our check, as it did no better between like cases than predicting no change. Against 8 measured barriers for electrons, in stacks with oxidised interfaces, HSE06 was 0.80 eV off on average (25% of their size), mostly too low. That failed our check, as it did no better between like cases than predicting no change. A defect's shift of the barrier had the measured sign in 9 of 9 cases in HSE06, as a median over sites, though 7 of those medians were under 0.1 eV. No formation energy or size of a shift was checked. Where this model's barriers differ from a real gate's, a defect inside the oxide can take another charge there, and its energy differs by about its charge times that. In r²SCAN, doubling the cell's area (at one k-point) lowered the formation energies of charged defects inside the oxide by 0.07 to 0.21 eV in HfO₂ (four cases, averaging 3.5% of their mean size) and by 0.4 to 0.5 eV in SiO₂ (three, 23%). It moved two in amorphous Al₂O₃ by −0.1 and +0.7 eV, the second of which had rebuilt the small cell's glass, and two at an interface by up to 0.06 eV. A harder search, from other random starts, agreed within 0.02 eV in 22 of 23 sampled cases, and lowered one O vacancy in a glass by 1.4 eV (23%). Both used only PET-MAD. Further starts from another learned potential lowered 5 of 50 cases by over 0.1 eV, by a median of 0.4 eV (19%) and up to 4.8, and the method says whether this case had those. No search annealed, so a lower form can still be missed, above all in a glass.", "conventions": "A formation energy exchanges atoms with hcp Ti. A solid element has its r²SCAN structure and no spin, and a hybrid's energy for a metal is a doubtful zero. Edges and peaks count from the Fermi level, and the near atoms' places from the defect, with z rising through the oxide from interface 1 to 2. The barrier runs from the Fermi level to the oxide's conduction edge. The bands' shift fades towards a far electrode because the two are shorted. The barrier's shift follows that of the bands back to the nearer interface, and a positive one raises the electrode's effective work function.", "the_site_in_the_clean_stack_in_r²SCAN": [{"atom": "Ti110", "bonds_angstrom": ["N 1.99", "N 2.08", "N 2.11", "N 2.13", "N 2.14"], "bader_charge": 1.86}], "formation_energy_eV": {"HSE06": 3.36, "LAK": 3.11, "r²SCAN": 3.66, "PBEsol": 4.13}, "electron_barrier_of_the_clean_interface_eV": {"HSE06": 2.65, "LAK": 2.2, "r²SCAN": 2.47, "PBEsol": 2.19}, "shift_of_that_barrier_eV": {"HSE06": 0.07, "LAK": 0.09, "r²SCAN": 0.09, "PBEsol": 0.08}, "agreement_of_the_functionals": {"formation_energy": "the same sign in all, with a spread of 1.02 eV, or 29% of its mean size", "shift_of_the_barrier": "the same sign in all, with a spread of 0.02 eV, or 24% of its mean size"}, "relaxed_structure": {"r²SCAN": {"bonds_angstrom": {"N80": {"Ti88": 2.04, "Ti100": 2.05, "Ti81": 2.05, "Ti87": 2.08, "Ti58": 2.11}, "N107": {"Ti117": 1.89, "Ti87": 1.99, "Ti109": 2.17, "Ti118": 2.17}, "N108": {"Ti88": 1.99, "Ti118": 2.02, "Ti119": 2.03, "Ti128": 2.03}, "N105": {"Ti123": 1.95, "Ti109": 2.04, "Ti130": 2.08, "Ti81": 2.08}, "N120": {"Ti124": 1.99, "Ti123": 2.0, "Ti100": 2.01, "Ti128": 2.11}}, "distances_across_the_vacancy_angstrom": {"N80–N108": {"now": 3.08, "clean": 2.95}, "N80–N120": {"now": 3.1, "clean": 2.96}, "N107–N105": {"now": 3.17, "clean": 2.97}, "N107–N108": {"now": 3.21, "clean": 2.98}, "N80–N107": {"now": 3.12, "clean": 2.99}, "N105–N120": {"now": 3.19, "clean": 2.99}}, "largest_move_of_a_host_atom_angstrom": {"within 5 Å": 0.18, "beyond": 0.07}, "near_atoms_angstrom": {"N80": [0.0, 0.02, -2.09], "N107": [0.44, -2.19, 0.07], "N105": [2.2, 0.45, 0.09], "N108": [-2.22, -0.4, 0.0], "N120": [-0.42, 2.26, 0.01], "Ti123": [1.57, 2.29, 0.06], "Ti87": [0.4, -2.01, -1.9], "Ti88": [-2.0, -0.38, -1.98], "Ti81": [2.01, 0.42, -1.98], "Ti100": [-0.42, 2.03, -1.98], "Ti118": [-1.71, -2.33, 0.33], "Ti128": [-2.42, 1.61, 0.17], "Ti109": [2.51, -1.57, 0.23], "O207": [-2.25, 1.52, 2.03], "O196": [-0.04, -0.52, 3.43], "N84": [-1.66, -2.44, -1.95], "O263": [-1.75, -2.17, 2.19], "Ti117": [0.75, -4.0, 0.51], "Ti58": [0.0, 0.04, -4.2], "Ti119": [-4.2, -0.81, 0.04], "Ti124": [-0.91, 4.2, 0.01], "Ti130": [4.22, 0.92, 0.04]}}}, "electrons": {"HSE06": {"oxide_edges_nearest_the_defect_in_the_clean_stack_eV": {"valence": -4.82, "conduction": 2.65}, "bader_charges": {"N80": -1.74, "N107": -1.56, "N108": -1.59, "N105": -1.6, "N120": -1.6}, "their_changes_from_the_clean_stack": {"N80": 0.12, "N107": 0.17, "N108": 0.15, "N105": 0.16, "N120": 0.15}, "spin_on_the_near_atoms_muB": 0.0, "shift_of_the_oxide's_bands_eV_by_distance_from_that_interface": {"4 Å": 0.04, "8 Å": 0.03, "11 Å": 0.01, "14 Å": 0.0, "17 Å": -0.02}}, "LAK": {"oxide_edges_nearest_the_defect_in_the_clean_stack_eV": {"valence": -4.02, "conduction": 2.2}, "bader_charges": {"N80": -1.75, "N107": -1.56, "N108": -1.6, "N105": -1.61, "N120": -1.6}, "their_changes_from_the_clean_stack": {"N80": 0.12, "N107": 0.18, "N108": 0.15, "N105": 0.16, "N120": 0.16}, "spin_on_the_near_atoms_muB": 0.0, "shift_of_the_oxide's_bands_eV_by_distance_from_that_interface": {"4 Å": 0.05, "8 Å": 0.05, "11 Å": 0.03, "14 Å": 0.01, "17 Å": -0.01}}, "r²SCAN": {"oxide_edges_nearest_the_defect_in_the_clean_stack_eV": {"valence": -3.89, "conduction": 2.47}, "bader_charges": {"N80": -1.69, "N107": -1.51, "N108": -1.54, "N105": -1.56, "N120": -1.55}, "their_changes_from_the_clean_stack": {"N80": 0.12, "N107": 0.17, "N108": 0.15, "N105": 0.16, "N120": 0.15}, "spin_on_the_near_atoms_muB": 0.0, "shift_of_the_oxide's_bands_eV_by_distance_from_that_interface": {"4 Å": 0.05, "8 Å": 0.05, "11 Å": 0.03, "14 Å": 0.01, "17 Å": -0.01}}, "PBEsol": {"oxide_edges_nearest_the_defect_in_the_clean_stack_eV": {"valence": -3.44, "conduction": 2.19}, "bader_charges": {"N80": -1.6, "N107": -1.43, "N108": -1.46, "N105": -1.47, "N120": -1.46}, "their_changes_from_the_clean_stack": {"N80": 0.12, "N107": 0.16, "N108": 0.14, "N105": 0.15, "N120": 0.14}, "spin_on_the_near_atoms_muB": 0.0, "shift_of_the_oxide's_bands_eV_by_distance_from_that_interface": {"4 Å": 0.05, "8 Å": 0.04, "11 Å": 0.02, "14 Å": 0.01, "17 Å": -0.01}}}, "run_times": ["search of the defect's forms with the learned potential PET-MAD (265 atoms): 358 s on 16 vCPUs (Intel Xeon).", "relaxation with r²SCAN, 3 runs (265 to 266 atoms): 79 to 250 s each on 16 vCPUs (AMD EPYC, Intel Xeon 6975P-C).", "single point with r²SCAN, 4 runs (265 to 266 atoms): 369 to 1,302 s each on 16 vCPUs (AMD EPYC, Intel Xeon).", "relaxations with a learned potential, and not DFT (265 atoms): 12 s on one shared H100.", "single point with HSE06 (266 atoms): 231 s on one H200.", "run in the DFT code that needed a larger machine (265 atoms): 4,331 s on 32 vCPUs (Intel Xeon).", "single point with HSE06 (265 atoms): 248 s on one H100.", "single point with LAK, 2 runs (265 to 266 atoms): 733 to 3,609 s each on 16 vCPUs (AMD EPYC, Intel Xeon).", "single point with PBEsol, 2 runs (265 to 266 atoms): 420 to 1,037 s each on 16 vCPUs (AMD EPYC, Intel Xeon 6975P-C)."]}